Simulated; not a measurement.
{"formula": "Rb3Sr2RuO6", "space_group": "C2/m", "property": "band gap", "method": {"name": "HSE06, without phonons or spin–orbit coupling", "program": "dft", "known_error": "In our one test on a magnet of a 4d or 5d metal HSE06's gap was about 2 eV wider than the measured one, and in 44 magnetic insulators of 3d metals it missed by 0.7 eV on average."}, "notes": ["Whether the gap is direct is judged in the zone of the magnetic cell, which is twice as large as the crystal's primitive cell and folds its bands.", "Excitations within a partly filled d shell can absorb light far below this gap.", "The remaining notes are on the crystal's structure and ground state.", "r²SCAN can choose the wrong magnetic order, or give one to a crystal that really has none."], "caution": "The crystal's structure or ground state is in some doubt; see the notes after the results.", "values": {"band_gap_eV": 3.04, "gap_type": "direct", "least_direct_gap_eV": 3.04}, "structure": {"cell": {"a": 6.098, "b": 10.554, "c": 6.684, "beta": 107.63}, "sites": [["Rb", "2a", 0, 0, 0], ["Rb", "4g", 0, 0.3339, 0], ["Sr", "4h", 0, 0.1667, 0.5], ["Ru", "2d", 0, 0.5, 0.5], ["O", "4i", 0.2864, 0, 0.6795], ["O", "8j", 0.196, 0.3634, 0.6775]], "relaxed_in": "r²SCAN", "starting_structure": "a calculated one from the Alexandria database"}, "ground_state": {"method": "r²SCAN", "program": "dft", "energy_above_hull_meV_per_atom": 11, "band_gap_eV": 1.71, "magnetic_order": "antiferromagnetic"}, "notes_on_the_results": {"notes": ["The remaining notes are on the crystal's structure and ground state.", "The ground state leaves out spin–orbit coupling, which is strong on Ru, and can change or remove the moments, and with them the order and any gap."]}, "run_times": {"this_property": ["HSE06 single point with band energies (24 atoms, 24 k-points, bands at 5 k-points, spin-polarised): 1.7 min on 16 vCPUs (Intel Xeon)."]}}